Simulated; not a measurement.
{"material": "amorphous Zr₀.₇Nb₀.₃O₂.₁₅ on GaN", "family": "amorphous insulators on GaN and silicon carbide", "design": {"channel": "GaN", "host": "Zr", "guest": "Nb", "share": 0.3, "nitrogen": 0}, "what": "one cell of amorphous Zr₀.₇Nb₀.₃O₂.₁₅", "formula": "Nb10Zr23O71", "method": "Quenched from the melt with the learned potential PET-MAD, which also gave the vibrations, and relaxed with its cell in r²SCAN (our DFT code). The gap with vibrations is from one snapshot, so its difference from the gap at rest is noisy. A gap is at Γ. It passes over one filled level for every 20 anions, and up to as many empty ones that are spread over fewer than ten atoms. The optical permittivity is from r²SCAN in VASP.", "check_against_measurements": {"summary": "Barriers for holes were compared with 18 photoemission values from three groups, mostly of simple oxides on GaN. A change of insulator within one group's values was 0.63 eV off, against 1.03 eV for predicting no change, but among the metal oxides alone it was hardly better than predicting no change. Barriers for electrons failed the same check (1.6 eV off, no better than no change), and oxynitrides, the interface's own dipole and the other properties are unchecked.", "properties": {"barrier for holes": {"bar": "missed, with an error in a change of 0.63 eV, where 0.5 was allowed and predicting no change gives 1.03", "least_change_taken_as_resolved": "0.65 eV"}}, "failed": {"barrier for electrons": "an error in a change of 1.63 eV, against a bar of 0.50 and 1.60 for predicting no change"}}, "known_limit": "Against 12 measured cases on GaN and SiC, ten of this method's conduction edges were within about 0.8 eV, as often high as low. MgO's was about 3 eV too low, and that of an oxide of Al and Ti 1.5 eV too high. So a change in the barrier for electrons between insulators was no better than predicting none.", "caveats": ["By our own rule, a cell is partly crystallised if its cations' strongest Bragg peak is over half a perfect crystal's. Glassy ones have 0.15 to 0.4 of it, and some lie between.", "The hybrid's gaps of these glasses can miss those of real films by about 2 eV either way. Silica's is 9.9 eV against a measured 8.9 (Afanas'ev and Stesmans, 2000), and MgO's barriers on GaN are 2.3 eV for holes and 0.1 for electrons, against a measured 1.2 and 2.8 (Supardan and colleagues, 2019)."], "quench_ps": 13.8, "partly_crystallised": false, "density_g_cm3": 4.75, "optical_permittivity_zz": 4.357, "gap_ev": {"r2scan": 3.699, "hse06": 4.768, "dielectric_dependent_pbe0": 5.345, "dielectric_dependent_pbe0_with_vibrations": 4.772}, "cations": {"Nb": {"anions_around": 5.9, "median_bond_angstrom": 1.99}, "Zr": {"anions_around": 6.348, "median_bond_angstrom": 2.139}}, "largest_force_left_ev_angstrom": 0.028, "structure_from_learned_potential": {"lattice_angstrom": [[11.33, 0.0, 0.0], [0.0, 11.33, 0.0], [0.0, 0.0, 11.33]], "sites_fractional": [["O", 0.1046, 0.7544, 0.3887], ["O", 0.787, 0.5993, 0.4497], ["Zr", 0.1755, 0.5366, 0.719], ["O", 0.2487, 0.2498, 0.205], ["Nb", 0.7969, 0.9375, 0.1919], ["O", 0.0173, 0.4465, 0.696], ["O", 0.2608, 0.8517, 0.6265], ["O", 0.2926, 0.9737, 0.9341], ["O", 0.2778, 0.7499, 0.0338], ["O", 0.1785, 0.0642, 0.7337], ["O", 0.6155, 0.4221, 0.987], ["O", 0.7967, 0.631, 0.7313], ["Zr", 0.0114, 0.0727, 0.6175], ["O", 0.0794, 0.9577, 0.4939], ["O", 0.9166, 0.2228, 0.69], ["Zr", 0.43, 0.2165, 0.1529], ["Zr", 0.3748, 0.7265, 0.5366], ["O", 0.8527, 0.2689, 0.0985], ["Zr", 0.7146, 0.5445, 0.8753], ["O", 0.6305, 0.4232, 0.7484], ["Zr", 0.0941, 0.7872, 0.5731], ["O", 0.7134, 0.8774, 0.6236], ["Nb", 0.3067, 0.949, 0.7692], ["Nb", 0.4431, 0.9813, 0.3355], ["O", 0.4539, 0.8541, 0.4533], ["Zr", 0.5616, 0.7659, 0.2007], ["O", 0.7049, 0.0041, 0.0467], ["O", 0.4432, 0.2953, 0.7672], ["O", 0.2747, 0.0092, 0.3718], ["O", 0.7167, 0.7944, 0.1154], ["O", 0.488, 0.1985, 0.9637], ["O", 0.5907, 0.9343, 0.2582], ["O", 0.4882, 0.6285, 0.6277], ["Nb", 0.3115, 0.8977, 0.0902], ["O", 0.6104, 0.6944, 0.903], ["O", 0.2555, 0.5363, 0.205], ["Zr", 0.1683, 0.5472, 0.3785], ["Nb", 0.4789, 0.4677, 0.6664], ["O", 0.1844, 0.3322, 0.7983], ["O", 0.8301, 0.5531, 0.9987], ["O", 0.4676, 0.3865, 0.2612], ["Nb", 0.4774, 0.3725, 0.9256], ["Nb", 0.6527, 0.8619, 0.9508], ["O", 0.0079, 0.5568, 0.452], ["Zr", 0.2697, 0.2201, 0.6872], ["O", 0.1732, 0.9318, 0.1705], ["O", 0.7641, 0.8286, 0.3473], ["Zr", 0.844, 0.809, 0.7118], ["O", 0.2203, 0.3873, 0.4104], ["O", 0.3943, 0.8075, 0.8004], ["O", 0.8594, 0.0544, 0.5275], ["O", 0.0783, 0.1243, 0.3244], ["Zr", 0.1801, 0.393, 0.1253], ["Zr", 0.5356, 0.2209, 0.4869], ["O", 0.914, 0.008, 0.0993], ["O", 0.9185, 0.6272, 0.2134], ["O", 0.4005, 0.0416, 0.1569], ["O", 0.5801, 0.9642, 0.8447], ["O", 0.3634, 0.2273, 0.5351], ["Zr", 0.4037, 0.6831, 0.9243], ["O", 0.4686, 0.6177, 0.109], ["O", 0.4315, 0.1673, 0.3357], ["O", 0.3912, 0.8329, 0.2391], ["Zr", 0.559, 0.134, 0.8107], ["Zr", 0.7281, 0.9591, 0.4706], ["O", 0.5691, 0.0469, 0.4608], ["O", 0.6055, 0.2151, 0.1642], ["O", 0.0568, 0.4363, 0.2374], ["O", 0.631, 0.2014, 0.6458], ["O", 0.7265, 0.1778, 0.8506], ["Zr", 0.8431, 0.1302, 0.9882], ["O", 0.0387, 0.6672, 0.6989], ["Nb", 0.4242, 0.5386, 0.2488], ["Nb", 0.7691, 0.2998, 0.6997], ["O", 0.1413, 0.196, 0.5552], ["Zr", 0.0108, 0.3281, 0.842], ["O", 0.5391, 0.4153, 0.5184], ["Zr", 0.9036, 0.4727, 0.1349], ["O", 0.4935, 0.8347, 0.0364], ["O", 0.8333, 0.3894, 0.8283], ["O", 0.7912, 0.4071, 0.5734], ["Zr", 0.9167, 0.717, 0.3589], ["O", 0.0472, 0.4075, 0.0043], ["O", 0.3182, 0.4403, 0.6452], ["Zr", 0.7475, 0.2392, 0.2438], ["O", 0.9927, 0.9121, 0.6993], ["O", 0.6772, 0.2851, 0.4018], ["O", 0.353, 0.6148, 0.3903], ["O", 0.3611, 0.3739, 0.0446], ["O", 0.9127, 0.7552, 0.5432], ["O", 0.2485, 0.6087, 0.8521], ["O", 0.9866, 0.1657, 0.9017], ["Nb", 0.1008, 0.9665, 0.3229], ["O", 0.405, 0.0708, 0.7175], ["O", 0.8012, 0.8497, 0.8798], ["Zr", 0.9067, 0.5579, 0.6005], ["O", 0.4509, 0.5202, 0.8441], ["O", 0.7779, 0.0671, 0.2973], ["O", 0.7734, 0.4257, 0.2562], ["Zr", 0.6812, 0.477, 0.4031], ["O", 0.9548, 0.8886, 0.277], ["O", 0.5749, 0.6104, 0.3128], ["Zr", 0.2374, 0.2119, 0.3938], ["O", 0.2139, 0.6344, 0.561]]}, "structure_after_r2scan": {"lattice_angstrom": [[11.467, -0.026, -0.272], [-0.026, 11.159, -0.05], [-0.272, -0.05, 11.379]], "sites_fractional": [["O", 0.1049, 0.7534, 0.3909], ["O", 0.7905, 0.595, 0.4463], ["Zr", 0.1791, 0.5305, 0.7169], ["O", 0.2444, 0.2502, 0.2047], ["Nb", 0.8095, 0.9341, 0.1848], ["O", 0.018, 0.4431, 0.6939], ["O", 0.2569, 0.8589, 0.6278], ["O", 0.2859, 0.9715, 0.938], ["O", 0.2838, 0.7421, 0.0302], ["O", 0.1763, 0.0691, 0.7331], ["O", 0.6203, 0.4202, 0.9849], ["O", 0.805, 0.6353, 0.7321], ["Zr", 0.0097, 0.0752, 0.611], ["O", 0.076, 0.9569, 0.492], ["O", 0.9156, 0.22, 0.6913], ["Zr", 0.421, 0.2159, 0.1552], ["Zr", 0.3726, 0.7316, 0.5472], ["O", 0.8491, 0.2644, 0.103], ["Zr", 0.7191, 0.5467, 0.8704], ["O", 0.639, 0.4291, 0.7399], ["Zr", 0.0939, 0.7861, 0.5766], ["O", 0.7114, 0.8729, 0.6063], ["Nb", 0.3015, 0.9549, 0.775], ["Nb", 0.4412, 0.9785, 0.3397], ["O", 0.4468, 0.859, 0.4609], ["Zr", 0.5699, 0.7669, 0.2002], ["O", 0.709, 0.0101, 0.0487], ["O", 0.4507, 0.3038, 0.7733], ["O", 0.273, 0.0023, 0.3724], ["O", 0.7192, 0.7963, 0.1096], ["O", 0.4845, 0.2022, 0.9656], ["O", 0.5886, 0.9339, 0.2723], ["O", 0.4861, 0.6295, 0.6359], ["Nb", 0.3068, 0.8913, 0.093], ["O", 0.6154, 0.6978, 0.9], ["O", 0.2527, 0.5425, 0.2081], ["Zr", 0.1685, 0.5503, 0.3809], ["Nb", 0.481, 0.4658, 0.6678], ["O", 0.1868, 0.3338, 0.8], ["O", 0.832, 0.553, 0.9994], ["O", 0.4664, 0.3941, 0.2726], ["Nb", 0.4746, 0.3772, 0.9363], ["Nb", 0.6517, 0.8668, 0.948], ["O", 0.0121, 0.5552, 0.4564], ["Zr", 0.2706, 0.2259, 0.684], ["O", 0.1718, 0.915, 0.1713], ["O", 0.7653, 0.8221, 0.3364], ["Zr", 0.8414, 0.8161, 0.706], ["O", 0.2214, 0.3878, 0.4103], ["O", 0.3901, 0.8084, 0.7985], ["O", 0.8559, 0.0525, 0.5204], ["O", 0.0802, 0.1178, 0.3196], ["Zr", 0.1785, 0.3959, 0.124], ["Zr", 0.5316, 0.2262, 0.4829], ["O", 0.9228, 0.9992, 0.0921], ["O", 0.9155, 0.621, 0.2164], ["O", 0.3949, 0.0379, 0.1594], ["O", 0.5699, 0.9688, 0.8457], ["O", 0.3642, 0.2226, 0.5362], ["Zr", 0.4103, 0.6849, 0.9231], ["O", 0.4709, 0.6149, 0.1118], ["O", 0.4234, 0.167, 0.3365], ["O", 0.397, 0.8258, 0.2382], ["Zr", 0.5593, 0.1421, 0.8139], ["Zr", 0.7233, 0.9574, 0.4554], ["O", 0.5682, 0.0501, 0.4611], ["O", 0.5929, 0.2164, 0.1702], ["O", 0.0583, 0.4357, 0.235], ["O", 0.6264, 0.2051, 0.6469], ["O", 0.729, 0.1776, 0.8502], ["Zr", 0.8494, 0.1279, 0.9866], ["O", 0.0474, 0.6647, 0.6997], ["Nb", 0.4195, 0.5472, 0.2539], ["Nb", 0.7687, 0.2998, 0.6983], ["O", 0.1409, 0.1987, 0.5515], ["Zr", 0.0142, 0.326, 0.8391], ["O", 0.5389, 0.4187, 0.5189], ["Zr", 0.9012, 0.4646, 0.135], ["O", 0.4981, 0.8351, 0.0355], ["O", 0.8381, 0.3894, 0.828], ["O", 0.7921, 0.4051, 0.5727], ["Zr", 0.9159, 0.7124, 0.3597], ["O", 0.043, 0.4062, 0.0036], ["O", 0.3195, 0.4321, 0.6446], ["Zr", 0.7408, 0.238, 0.2426], ["O", 0.9927, 0.9148, 0.6966], ["O", 0.6741, 0.2828, 0.3998], ["O", 0.3526, 0.619, 0.3972], ["O", 0.3586, 0.3768, 0.0514], ["O", 0.9136, 0.753, 0.5443], ["O", 0.2582, 0.5987, 0.8514], ["O", 0.9896, 0.1656, 0.9063], ["Nb", 0.1059, 0.9578, 0.3239], ["O", 0.3977, 0.0796, 0.7283], ["O", 0.7919, 0.8681, 0.8682], ["Zr", 0.9089, 0.5576, 0.5993], ["O", 0.4626, 0.5221, 0.8435], ["O", 0.7831, 0.0638, 0.289], ["O", 0.7695, 0.4242, 0.2554], ["Zr", 0.6775, 0.4758, 0.3997], ["O", 0.9571, 0.8807, 0.2736], ["O", 0.5738, 0.6172, 0.3187], ["Zr", 0.2344, 0.2109, 0.3924], ["O", 0.2171, 0.6345, 0.564]]}, "run_times": ["r²SCAN and HSE06 on the channel's crystal in our DFT code (4 atoms): 11 s on 16 vCPUs (Intel Xeon).", "melt, quench and vibrations of the glass with PET-MAD, 6 runs (104 atoms): 1,535 to 2,185 s each on 4 vCPUs (AMD EPYC).", "r²SCAN relaxation of the glass in our DFT code, 6 runs (104 atoms): 171 to 678 s each on 16 vCPUs (AMD EPYC, Intel Xeon).", "levels of the glass in our DFT code, once with HSE06 and twice with dielectric-dependent PBE0, 6 runs (104 atoms): 225 to 460 s each on 16 vCPUs (AMD EPYC, Intel Xeon).", "melt and quench of the insulator on the channel with PET-MAD, 10 runs (281 atoms): 625 to 1,730 s each on 16 vCPUs (AMD EPYC, Intel Xeon).", "r²SCAN relaxation of the stack in our DFT code, 10 runs (371 atoms): 413 to 655 s each on 16 vCPUs (AMD EPYC, Intel Xeon)."]}